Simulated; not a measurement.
{"formula": "Y", "space_group": "R-3m", "property": "magnetic ground state among collinear orders", "method": {"name": "r²SCAN", "program": "dft", "known_error": "On metals with no moment on V to Ni or in an f shell in our tests, it told rightly whether a magnet has a net moment or is an antiferromagnet in 4 of 7, gave moments to 7 of 18 that have no magnetic order, and made weak magnets' moments several times too large. Its competing phases and elements may have used any of our builds. Put on one zero, their energies agreed within 0.13 meV per atom in nine of ten, but about one magnetic run in fifty ended in another state."}, "notes": ["The moments are spins alone, and a site's is that within a sphere whose radius is about 0.4 of its atom's shortest bond.", "A label such as Y2 counts that element's sites, in the structure's order.", "r²SCAN can give a metal moments that are too large, or that the real one lacks, and can choose the wrong order."], "caution": "Some of these results are doubtful; see the notes after them.", "structure": {"cell": {"a": 3.636, "c": 26.3}, "sites": [["Y", "3a", 0, 0, 0], ["Y", "6c", 0, 0, 0.2225]], "relaxed_in": "r²SCAN", "starting_structure": "a calculated one from the Alexandria database"}, "values": {"magnetic_order": "antiferromagnetic", "kind_of_order_is_decided_in_this_method": true, "net_moment_μB_per_formula_unit": 0.0, "site_moments_μB": {"Y2": [0.33, -0.33]}, "list_of_orders": [{"order": "the ground state's order (spins opposed in all of the Y2–Y2 pairs at 3.61 Å and none at 3.64 Å)", "energy_meV_per_magnetic_atom": -33}, {"order": "spins opposed in all of the Y2–Y2 pairs at 3.61 Å, none at 3.64 Å and all of the Y1–Y2 pairs at 5.90 Å (0.3 to 0.6 μB on Y)", "energy_meV_per_magnetic_atom": -0.1}, {"order": "parallel spins (0.4 μB on Y)", "energy_meV_per_magnetic_atom": 0}]}, "ground_state": {"method": "r²SCAN", "program": "dft", "energy_above_hull_meV_per_atom": 4}, "notes_on_the_results": {"notes": ["By their coarse meshes of k-points, the list's energies can be several meV off.", "Spins are opposed in all of the Y2–Y2 pairs at 3.61 Å and in none at 3.64 Å. The spins form alternating (001) layers, 2.9 to 5.8 Å apart.", "This is the lowest state found from seven collinear starts. The list's distances and energies, per magnetic atom, are from rougher runs with fewer k-points, on the structure relaxed from parallel spins. With the two compared states relaxed and with the full k-points, this state lies 35 meV per magnetic atom below parallel spins. The list leaves out the state without moments, which lies at +41. The atoms that count as magnetic here are 2/3 of the Y.", "r²SCAN puts another form of this element lower, and its energy above the hull is measured from that."]}}